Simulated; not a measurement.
{"formula": "Zr3C", "space_group": "R-3m", "property": "phonon-limited electrical resistivity", "method": {"name": "Harmonic phonons and their coupling to the electrons by linear response in r²SCAN, without spin–orbit coupling, and then the Boltzmann equation, whose result our own script scales to the converged plasma energy", "program": "dft", "known_error": "In our tests it gave 0.35 to 1.6 times the measured resistivities of 37 compounds, and typically 0.85 times."}, "notes": ["The mesh of phonons stands for a supercell 11 Å wide. The electrons' smearing of 0.4 eV, with which the phonons were calculated, can hide a weak charge-density wave. For the sums over the Fermi surface, the phonons and their coupling were interpolated onto a much denser mesh.", "The resistivity that is given without an axis is the inverse of the conductivity's mean over directions, the mean free path is a mean too, and the plasma energy a root mean square.", "In our tests on 20 superconductors, λ in r²SCAN was typically 1.5 times the value inferred from experiment."], "caution": "Some of these results are doubtful; see the notes after them.", "structure": {"cell": {"a": 3.286, "c": 24.227}, "sites": [["Zr", "3a", 0, 0, 0], ["Zr", "6c", 0, 0, 0.2207], ["C", "3b", 0, 0, 0.5]], "relaxed_in": "r²SCAN", "starting_structure": "a calculated one from the Alexandria database"}, "values": {"resistivity_300K_microohm_cm": 58, "resistivity_by_axis_300K_microohm_cm": {"a": 62, "c": 52}, "resistivity_rise_300K_percent_per_K": 0.36, "resistivity_77K_microohm_cm": 11, "resistivity_of_8nm_wire_along_best_of_three_axes_300K_microohm_cm": 68, "current_weighted_mean_free_path_300K_nm": 3.0, "drude_lifetime_300K_fs": 7.0, "electronic_thermal_conductivity_by_wiedemann_franz_300K_W_per_m_K": 13, "plasma_energy_eV": 3.5, "plasma_energy_by_axis_eV": {"a": 3.5, "c": 3.5}, "root_mean_square_fermi_speed_1e6_m_per_s": 0.33, "electron_phonon_coupling_lambda": 0.67, "transport_electron_phonon_coupling": 0.68, "phonon_energy_below_which_half_of_the_transport_coupling_lies_meV": 12, "phonon_energy_below_which_half_of_the_resistivity_at_77K_lies_meV": 11}, "ground_state": {"method": "r²SCAN", "program": "dft", "energy_above_hull_meV_per_atom": 82, "magnetic_order": "none"}, "notes_on_the_results": {"notes": ["The density of states is averaged over much less than 0.1 eV, and a mean over that range differs from it.", "In μΩ cm, the resistivity is 1207 times the transport coupling, λ_tr, over the square of the plasma energy in eV, times 0.95 for how fully 300 K excites the phonons, and times 0.89 for the rest: the current favours the states that scatter least, and the bands change within kT of the Fermi level. The rise with temperature and the value at 77 K are by Ziman's formula, which at 77 K lay 10 to 80% above the full Boltzmann equation in our tests.", "The mean free path is so short that a real crystal's resistivity would begin to saturate, below the value given. The wire is a square one along c, the best of three directions at right angles, whose walls scatter every electron diffusely. Wires in other directions may differ: in our two tests on cubic metals, they gave up to 7% more in NiAl, and about twice as much in ReO₃.", "The mean free path isn't scaled to the converged plasma energy, and its convergence with the mesh for the Fermi surface wasn't checked. With an eighth of the points on the mesh for the Fermi surface, the resistivity comes out within 1%, and the wire's differs by 1%. The full mesh's density of states is within 3% of the converged one. The phonons' own mesh wasn't refined. At q = (0, 0, 1.5) and q = (0.5, 0, 0.5) in the reciprocal axes of the cell that is given, where a distortion would double the primitive cell, the phonons are merely interpolated, so an instability there could be missed."]}, "run_times": {"this_property": ["r²SCAN single point (4 atoms, 121 k-points): 5 s on 4 vCPUs (Intel Xeon).", "r²SCAN relaxation (4 atoms, 578 k-points, 3 steps): 11 s on 4 vCPUs (Intel Xeon).", "r²SCAN relaxation (4 atoms, 3,200 k-points, 2 steps): 6 s on 16 vCPUs (AMD EPYC).", "r²SCAN DFPT electron–phonon coupling with its ground state, Boltzmann resistivity and Eliashberg equations (4 atoms, 432 k-points, 16-point q-mesh, 8,192-point fine k- and q-mesh): 15 min on 16 vCPUs (Intel Xeon).", "Together these used 4.1 vCPU-hours."]}}